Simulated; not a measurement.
{"formula": "TiV2Fe", "space_group": "Immm", "property": "Bader charges", "method": {"name": "r²SCAN, with Bader's analysis of the density", "program": "our DFT code", "known_error": "In our tests on over 100 crystals, our DFT code's and VASP's mean charges of an element differed by 0.01 e in the median, and by about 0.3 e at most, in perchlorates, where our DFT code's match a calculation with all the electrons."}, "notes": ["A Bader charge is not an oxidation state: in a salt it's usually smaller, and in an alloy it also counts how the atoms share the space.", "Our own script averages the atoms' charges, and gives any maximum of the density on a bond between two like atoms of a non-metal or metalloid to those atoms.", "Electrons between the atoms, as in an electride, count as an atom's unless the density has a maximum there.", "The remaining notes are on the crystal's structure and ground state.", "r²SCAN puts the magnetic metals Cr, Fe and Co too low in energy beside many of their compounds, so one that has been made can seem unstable, most of all where that element is among its competing phases."], "values": {"mean_charges_e": {"Ti": 1.14, "V": 0.18, "Fe": -1.49}, "mean_basin_volumes_Å3": {"Ti": 10.0, "V": 12.6, "Fe": 16.7}}, "structure": {"cell": {"a": 2.936, "b": 4.044, "c": 8.753}, "sites": [["Ti", "2a", 0, 0, 0], ["V", "4j", 0.5, 0, 0.2616], ["Fe", "2c", 0.5, 0.5, 0]], "relaxed_in": "r²SCAN", "starting_structure": "a calculated one from the Alexandria database"}, "ground_state": {"method": "r²SCAN", "program": "our DFT code", "energy_above_hull_meV_per_atom": 30, "magnetic_order": "none"}, "run_times": {"this_property": ["Our DFT code, r²SCAN single point with Bader charges (4 atoms, 4,320 k-points): 40 s on 4 vCPUs (AMD EPYC)."]}}